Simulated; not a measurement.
{"formula": "La3ZrIn12", "space_group": "P4/mmm", "property": "orbital make-up of the electronic states", "method": {"name": "r²SCAN, with Löwdin's projections of the states", "program": "our DFT code", "known_error": "In our tests on 61 crystals, our DFT code and VASP agreed within 0.05 eV on a centre and 1 point on a share nine times in ten, but another choice of orbitals often changes a share by 10 to 60% of itself, and typically moves a centre by 0.1 eV, or by 0.3 for an early metal's d and 0.7 for a metal's p."}, "notes": ["Our DFT code projects the states on free atoms' orbitals, made orthogonal by Löwdin's method, and our own script averages over energy, so counts and shares are approximate.", "A shell's centre is the mean energy of the middle 80% of its filled states, over all its element's atoms, and its marks are the means around their 10% and 90% points. Its count includes its share of the bonds, so a formally empty shell has one too.", "Energies are from the Fermi level, and states are counted down to −12 eV, or −17 for La 5d, Zr 4d, In 5s and In 5p. A shell may have gaps between its marks, so its centre is a mean and needn't be a level. Weight in a distant band can pull a mark far out, and the centre too.", "Densities of states are of both spins, and are converged to about 5%, except beside narrow peaks and in dips. Those at the Fermi level are averaged over about 0.1 eV, so beside a steep edge they take in its tail.", "The rest of the states lies in shells that aren't named, such as most elements' outer s, or in no orbital, as between the atoms. Most metals' empty p shells aren't projected on, so their neighbours' counts and shares take in part of that weight.", "The d shell of La is wide enough to take in part of the neighbours' states, so its weight in the filled states and at the Fermi level can be too high.", "The f shell of La is empty in the free atom, so its count is mixed in from other states, and its weight in the filled states and at the Fermi level depends much on the projection.", "These states are calculated without spin–orbit coupling, which would split In 5p."], "values": {"filled_shells": {"La 5d": {"electrons_per_atom": 2.5, "centre_eV": -2.11, "lower_mark_eV": -5.7, "upper_mark_eV": -0.4}, "La 4f": {"electrons_per_atom": 0.1, "centre_eV": -1.11, "lower_mark_eV": -3.8, "upper_mark_eV": -0.1}, "Zr 4d": {"electrons_per_atom": 3.2, "centre_eV": -1.9, "lower_mark_eV": -5.2, "upper_mark_eV": -0.3}, "In 5s": {"electrons_per_atom": 1.1, "centre_eV": -5.25, "lower_mark_eV": -8.0, "upper_mark_eV": -2.0}, "In 5p": {"electrons_per_atom": 1.8, "centre_eV": -2.78, "lower_mark_eV": -6.9, "upper_mark_eV": -0.6}}, "states_at_the_fermi_level_per_eV_per_atom": 0.44, "mean_states_per_eV_per_atom_in_ranges_from_the_fermi_level": {"−1.5 to 0 eV": 0.58, "−0.3 to 0 eV": 0.52, "0 to 0.3 eV": 0.39, "0 to 1.5 eV": 0.55}, "shares_at_the_fermi_level_percent": {"In 5p": 43, "La 5d": 22, "In 5s": 15, "Zr 4d": 12, "La 4f": 5, "the rest": 3}, "states_at_the_fermi_level_per_eV_per_atom_of_its_element": {"La 5d": 0.51, "La 4f": 0.12, "Zr 4d": 0.85, "In 5s": 0.089, "In 5p": 0.25}}, "structure": {"cell": {"a": 4.696, "c": 18.772}, "sites": [["La", "1a", 0, 0, 0], ["La", "2g", 0, 0, 0.2599], ["Zr", "1b", 0, 0, 0.5], ["In", "1c", 0.5, 0.5, 0], ["In", "1d", 0.5, 0.5, 0.5], ["In", "2h", 0.5, 0.5, 0.254], ["In", "4i", 0, 0.5, 0.1292], ["In", "4i", 0, 0.5, 0.3861]], "relaxed_in": "r²SCAN", "starting_structure": "a calculated one from the Alexandria database"}, "ground_state": {"method": "r²SCAN", "program": "our DFT code", "energy_above_hull_meV_per_atom": 17, "magnetic_order": "none"}, "notes_on_the_results": {"notes": ["Within 1.5 eV of the Fermi level the density of states, per eV and atom and averaged over about 0.1 eV, is highest (0.87) at −1.30 eV. It stays above half of that from −2.18 to −0.78 eV, which reaches beyond those 1.5 eV. Within 1.5 eV of the Fermi level it is lowest (0.37) at +0.10 eV."]}, "run_times": {"this_property": ["Our DFT code, r²SCAN single point with density of states (16 atoms, 192 k-points, 784-point k-mesh for the density of states): 47 s on 16 vCPUs (AMD EPYC)."]}}